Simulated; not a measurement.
{"formula": "LaLuO3", "space_group": "Pnma", "property": "point defect", "of": {"defect": "Mg on La's site"}, "method": {"name": "r²SCAN supercell at one k-point, searched from several starting structures in PBEsol, corrected for its size, and set against HSE06's band edges", "program": "VASP 6.6.1, with our DFT code for the band edges and the permittivity, and pydefect 0.10.1 for the correction", "known_error": "Twenty-four acceptors' levels were 0.26 eV from measured ones on average, and mostly too deep; formation energies were 0.5 eV off for Schottky and Frenkel pairs, nearly all in halides, and a like calculation of neutral oxygen vacancies was 0.8 eV off."}, "notes": ["Charges from +1 to −1 were calculated, in a supercell of 80 atoms whose images lie 11.6 Å apart. There, at one mean-value k-point, away from Γ, VASP relaxed nine defect structures with PBEsol, and then, with r²SCAN, the best at each charge that the defect held. A relaxation stops, often at its first step in the second functional, once it is predicted to gain under 4 meV more in the first or 8 meV in the second, and that gain is counted. One that runs out of steps may have up to 50 meV left. The size correction (after Kumagai and Oba) uses a static permittivity of 27 to 39 by axis.", "This Mg has no valence electron left to give once the defect's charge is −1, so at +1 the further holes are on the host's atoms. Only the nearest neighbours are listed, so longer bonds may be left out.", "The remaining notes are on the crystal's structure and ground state.", "The gap in r²SCAN is typically 20 to 30% too narrow, by our tests."], "caution": "Some of these results are doubtful; see the notes after them.", "structure": {"cell": {"a": 6.009, "b": 8.373, "c": 5.818}, "sites": [["La", "4c", 0.0491, 0.25, 0.4856], ["Lu", "4a", 0, 0, 0], ["O", "4c", 0.4498, 0.25, 0.62], ["O", "8d", 0.1963, 0.5637, 0.6947]], "relaxed_in": "r²SCAN", "starting_structure": "a calculated one from the Materials Project"}, "values": {"stable_charges": null, "transition_levels": null, "formation_energy_with_fermi_level_at_valence_band_top_eV": null, "formation_energy_with_fermi_level_in_mid_gap_eV": null}, "ground_state": {"method": "r²SCAN", "program": "our DFT code", "energy_above_hull_meV_per_atom": 0, "magnetic_order": "none"}, "notes_on_the_results": {"notes": ["The band edges are HSE06's, by our DFT code, 6.4 eV apart. Aligned by the mean electrostatic potential, HSE06's valence-band top lies 0.96 eV below r²SCAN's, and its conduction-band bottom 0.70 eV above r²SCAN's, whose gap is 4.70 eV with the supercell's settings. Unless it is said below, a deep level stays put while those edges move, so its depth changes by that edge's shift.", "The defect's levels aren't settled, since r²SCAN puts Lu's 4f levels so high that they make much of the valence-band top, and would take a hole that belongs elsewhere.", "What follows is what came out all the same, and none of it is settled. As the Fermi level rises through the gap, the defect's charge goes from +1 to −1. (+1/−1) isn't settled: at a charge of 0, not every starting structure settled in the search for a distortion that traps its hole. Whatever that state's energy, the charges +1 and −1 cross 0.50 eV above the valence-band top and 5.86 eV below the conduction-band bottom, so the acceptor level is at least that deep. The charge of +1 may not be stable at all, since the state at a charge of 0 may lie lower.", "At a charge of −1, it has 4 O at 1.97 to 2.16 Å, where La had 6 O at 2.37 to 2.76 Å (of which 3 O are now 3.86 to 4.09 Å away), and lies 1.2 Å off the site. At a charge of +1, it has 6 O at 2.03 to 2.61 Å, where La had 6 O at 2.37 to 2.76 Å, and lies 0.4 Å off the site, and one O atom has moved 1.1 Å towards the defect's site, and two O have formed a bond of 1.55 Å.", "Formation energy, not settled: 0.05 eV with the Fermi level in mid-gap (2.23 eV at the valence-band top and −3.14 eV at the conduction-band bottom), under the conditions of growth that favour the defect most, with chemical potentials, counted from the elements at 0 K, of −4.85 eV for Mg and −7.62 eV for La, in equilibrium with O₂ gas at 1000 K and 1 bar, solid Lu₂O₃ from the Materials Project and solid MgO from the Materials Project. Where the energy is below zero, the defect would form until it had moved the Fermi level.", "Much of the conduction-band bottom lies on La, whose 4f levels r²SCAN misplaces, so the defect's levels are less sure than usual. Not every starting structure settled in the search for a distortion that traps a hole at a charge of −1, so a lower state at a charge of 0 may have been missed.", "These further numbers aren't settled. At a charge of 0 the search for a trapped hole found one that is bound by 0.29 eV, but only 22% of it lies on its leading atom. The distortion that traps the hole costs 0.53 eV, so that its light would peak at 5.55 eV. With a calculated band mass of 1.2 free-electron masses, a hydrogen-like model would bind the hole at a charge of 0 by roughly 0.016 eV."]}, "run_times": {"this_property": ["Our DFT code, r²SCAN single point (20 atoms, 36 k-points): 9 s on 4 vCPUs (Intel Xeon 6975P-C).", "Our DFT code, HSE06 single point with band energies (20 atoms, 24 k-points, bands at 1 k-point): 79 s on 16 vCPUs (AMD EPYC).", "Our DFT code, r²SCAN single point with band energies (20 atoms, 64 k-points, bands at 4 k-points): 56 s on 4 vCPUs (Intel Xeon).", "Our DFT code, r²SCAN DFPT Γ-point phonons, permittivity and Born charges with their ground state (20 atoms, 36 k-points, further k-points of its own for the field's response): 2.8 min on 4 vCPUs (Intel Xeon 6975P-C).", "pydefect, finite-size charge corrections, 17 runs: 2 to 7 s each on 4 vCPUs, summing to 53 s.", "Its runs, timed or not, include those on the perfect crystal, and any on an element, but not those behind its hull of competing phases."]}}